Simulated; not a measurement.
{"defect": "a vacancy of O", "place": "0.1 Å into the amorphous Al₂O₃ from interface 2, orthorhombic Hf₀.₅Zr₀.₅O₂(100) over amorphous Al₂O₃", "stack": "orthorhombic Hf₀.₅Zr₀.₅O₂(100) on amorphous Al₂O₃", "series": ["the O vacancy in a stack of orthorhombic Hf₀.₅Zr₀.₅O₂(100) on amorphous Al₂O₃, by its depth at interface 2, orthorhombic Hf₀.₅Zr₀.₅O₂(100) over amorphous Al₂O₃"], "model": "The clean cell has 285 atoms and is 11.3 × 11.3 Å in the plane. It repeats 13 Å of orthorhombic Hf₀.₅Zr₀.₅O₂ and 11 Å of amorphous Al₂O₃, with no vacuum. The periodic stack has 13 Å of orthorhombic Hf₀.₅Zr₀.₅O₂(100), at its own lattice, and 11 Å of amorphous Al₂O₃, with two abrupt interfaces and no hydrogen. The crystal's longest axis is normal to the interfaces, so it is polarised along them, and not across them. The glass was melted and quenched between the crystal's faces, with springs to keep the crystal whole, on the learned potential NEP89, and then annealed on the learned potential PET-MAD, while a restraint kept the layers from polarising along the normal. This one was chosen from 8 that r²SCAN relaxed, by their energies, gaps, built-in fields and odd coordinations. It was made with Hf, of which Zr then replaced half, in an ordered pattern. r²SCAN aged it by keeping whichever of 322 local disturbances lowered it, and relaxed its atoms and its period. The disorder of so small a cell leaves a built-in field of about 0.3 V/nm in the orthorhombic Hf₀.₅Zr₀.₅O₂, in r²SCAN. It is one model of many possible local structures.", "method": "Plane-wave PAW DFT in our DFT code, with waves that fade out about a cutoff of 510 eV and end at 561, the one k-point (¼, ¼, ¼) and 0.01 eV of Gaussian smearing. The meta-GGA r²SCAN and the screened hybrid HSE06 each relaxed all the atoms, at a fixed lattice. The learned potential PET-MAD, which knows no charge, relaxed 50 starts near this site and proposed 12 forms. Rough neutral single points, and then the relaxed states' orbitals, suggested which charges could be stable with the Fermi level between about 0.0 and 5.9 eV on HSE06's scale below. No charge past ±4 was tried, nor past ±2 in a cell that differs from the clean one only by an O atom or an added H. r²SCAN relaxed the likeliest forms, and some that were built by rule, with the charge +2, +1, 0, −1 or −2. In each charge that it held, it also relaxed any new form among the lowest two that another learned potential found from those forms and 32 or more distortions. That search had two rounds, whose starts and forms are counted together, repeats included. The second had more and other distortions, and handed up to twice as many forms to r²SCAN. HSE06 relaxed the lowest of them and further starts, with the charge +2, +1, 0, −1 or −2. Each charge's lowest state was then solved again, in every functional, with a free spin and a search for lower electronic states. A charge counts only if it stays at the defect. Its periodic images are removed by this study's own solution of Komsa and Pasquarello's model, with a Gaussian charge and a fitted dipole between layers of calculated permittivity, lined up at the far atoms. As a check, HSE06 relaxed each state again in a cell of twice the area, without that search. A layer's band edges are calculated apart, in the same functional on a k-mesh, and lined up by the potential at its inner atoms. They are the bulk material's, and lack a thin layer's confinement, though a monolayer's are those of the lone sheet. A crystal's have r²SCAN's shift from spin–orbit coupling, which nothing else has, and a glass's lie in the tails of its bands. No energy has vibrations or temperature.", "known_errors": "Against 10 measured levels of dangling bonds at Si and SiC under SiO₂, HSE06 was 0.58 eV off on average (28% of the gap). That failed our check, as it did no better between like cases than predicting no change. On Si its +1/0 levels were on average 0.31 eV too low (28%), and its 0/−1 levels 0.13 eV too high (12%). On SiC those of a C adatom over a second-layer C, which may not be the measured centre, were 2.01 eV too high (62%). Against 46 measured levels of main-group defects in bulk crystals, placed in the middle of such stacks' channels, HSE06 gave a value for 43, and was 0.13 eV off on average (7% of the gap). That missed our marks, but beat predicting no change between like cases. Against 24 measured levels of transition metals placed likewise, HSE06 was 0.18 eV off on average (13% of the gap). That passed our check. Against 9 measured levels in insulators, which are less surely assigned, HSE06 gave a value for 7, and was 0.54 eV off on average (8% of the insulator's calculated gap), mostly too low. That missed our marks, but beat predicting no change between like cases. Against 36 measured valence offsets at insulators, HSE06 was 0.73 eV off on average (36% of their size), mostly too low. That missed our marks, but beat predicting no change between like cases. HSE06's isotropic hyperfine couplings were a median of 22% from 9 measured ones. That missed our marks, but beat predicting no change between like cases. A 4×4 k-mesh moved r²SCAN's formation energies of seven defects by up to 0.03 eV (about 1%) in a stack on Si that is 12 Å wide, and a Si vacancy's by 0.18 eV (about 5%) in one of 11 Å. The search for forms had one round unless the method says two, and it can miss a lower one, above all in a glass. After one round, a harder search put some charge over 0.1 eV lower in r²SCAN in 18 of 70 random defects, by 0.55 eV on average (19% of those formation energies) and up to 1.3. After two, a third round did so in 8 of 50 others, by 0.47 eV on average (23% of those formation energies) and up to 1.0. A state with fewer than two unpaired electrons had our DFT code's light search for lower electronic states, and its standard one lowered none of 180 such states. In 139 defects, VASP's r²SCAN levels on the same structures differed by 0.02 eV on average (0.8% of the first layer's HSE06 gap).", "notes": ["In charge 0 the atoms ended in different forms in HSE06 and r²SCAN, so part of their difference is one of structure.", "No vacancy was annealed. An ionic glass can close up around an ionised one, so charge +2 may reach lower forms, which would raise its levels. In two bulk cells of amorphous IGZO, anneals gained 0.5 to 0.9 eV, though much of that may have been the glass's own ageing.", "A level within about 1 eV of an edge of amorphous Al₂O₃ may be that of a carrier which the glass traps by itself, beside the defect.", "HSE06's charge −2 has opposed spins, and is a broken-symmetry state.", "In HSE06 the valence band of amorphous Al₂O₃ reaches into the gap of orthorhombic Hf₀.₅Zr₀.₅O₂, to 0.47 eV, so a level or a Fermi level under that lies in that band."], "conventions": "Edges, levels and orbitals count from each functional's own valence edge of orthorhombic Hf₀.₅Zr₀.₅O₂, where that layer comes nearest to the defect. A formation energy has the Fermi level there, and exchanges atoms with O₂ molecules. Atoms keep their numbers in the clean stack. The near atoms' places count from the defect's centre, with z across the layers. Each is at its periodic image nearest that, so a bond may cross the cell's edge. An IAO charge is an atom's charge in our DFT code's intrinsic atomic orbitals. A distortion includes any shift of whole layers against each other, which so small a cell can exaggerate.", "the_site_in_the_clean_stack_in_HSE06": {"atoms": [{"atom": "O246", "bonds_angstrom": ["Al 1.774", "Al 1.939", "Zr 2.130", "Hf 2.335"], "bond_angles_degrees": [93.7, 100.7, 100.8, 104.7, 118.3, 140.4], "iao_charge": -0.85}], "distances_between_its_neighbours_angstrom": [2.86, 3.02, 3.14, 3.54, 3.67, 3.68]}, "band_edges_eV": {"HSE06": {"orthorhombic Hf₀.₅Zr₀.₅O₂": {"valence": 0.0, "conduction": 5.57}, "amorphous Al₂O₃": {"valence": 0.47, "conduction": 5.91}}, "HISS": {"orthorhombic Hf₀.₅Zr₀.₅O₂": {"valence": 0.0, "conduction": 6.44}, "amorphous Al₂O₃": {"valence": 0.47, "conduction": 6.98}}, "TASK": {"orthorhombic Hf₀.₅Zr₀.₅O₂": {"valence": 0.0, "conduction": 5.2}, "amorphous Al₂O₃": {"valence": 0.56, "conduction": 6.68}}, "r²SCAN": {"orthorhombic Hf₀.₅Zr₀.₅O₂": {"valence": 0.0, "conduction": 4.45}, "amorphous Al₂O₃": {"valence": 0.54, "conduction": 4.92}}, "G₀W₀ from HSE06, in the bulk crystal, on HSE06's scale, with no like correction to the defect's levels": {"known_error": "G₀W₀'s edges aren't shown to be better than the hybrids'. It has no vertex terms or vibrations, its gap of Si is 1.41 eV, or 26% over the 1.12 measured at room temperature, and a start from r²SCAN made seven crystals' gaps 6 to 15% narrower.", "orthorhombic Hf₀.₅Zr₀.₅O₂": {"valence": -0.77, "conduction": 5.62}}}, "lowest held charges as the Fermi level rises through the gap of orthorhombic Hf₀.₅Zr₀.₅O₂": {"HSE06": ["+2", "0", "−1", "−2"], "HISS": ["+2", "0", "−1", "−2"], "TASK": ["+2", "0", "−1", "−2"], "r²SCAN": ["+2", "0", "−1"]}, "charge_transition_levels": [{"charges": "+2/+1", "eV": {"HSE06": 4.41, "HISS": 5.12, "TASK": 4.06, "r²SCAN": 3.58}, "against orthorhombic Hf₀.₅Zr₀.₅O₂": {"in the gap": ["HSE06", "HISS", "TASK", "r²SCAN"]}, "in_HSE06": {"both_charges_can_be_the_lowest": false, "mass_weighted_distortion_angstrom_root_u": 3.1, "from the edges of orthorhombic Hf₀.₅Zr₀.₅O₂, eV": {"over_valence": 4.41, "under_conduction": 1.16}, "from the edges of amorphous Al₂O₃, eV": {"over_valence": 3.94, "under_conduction": 1.5}, "at the fixed atoms of charge +1": {"vertical_level_eV": 2.64, "relaxation_energy_eV": 1.77}, "eV in a cell of twice the area": 4.4}}, {"charges": "+2/0", "eV": {"HSE06": 4.23, "HISS": 4.95, "TASK": 3.98, "r²SCAN": 3.48}, "against orthorhombic Hf₀.₅Zr₀.₅O₂": {"in the gap": ["HSE06", "HISS", "TASK", "r²SCAN"]}, "in_HSE06": {"both_charges_can_be_the_lowest": true, "mass_weighted_distortion_angstrom_root_u": 7.9, "note": "The two charges differ in their bonds, so the distortion and any relaxation energy include that rebonding, which may have a barrier.", "from the edges of orthorhombic Hf₀.₅Zr₀.₅O₂, eV": {"over_valence": 4.23, "under_conduction": 1.33}, "from the edges of amorphous Al₂O₃, eV": {"over_valence": 3.76, "under_conduction": 1.68}, "eV in a cell of twice the area": 4.23}}, {"charges": "+1/0", "eV": {"HSE06": 4.05, "HISS": 4.79, "TASK": 3.9, "r²SCAN": 3.38}, "against orthorhombic Hf₀.₅Zr₀.₅O₂": {"in the gap": ["HSE06", "HISS", "TASK", "r²SCAN"]}, "in_HSE06": {"both_charges_can_be_the_lowest": false, "mass_weighted_distortion_angstrom_root_u": 5.7, "note": "The two charges differ in their bonds, so the distortion and any relaxation energy include that rebonding, which may have a barrier.", "from the edges of orthorhombic Hf₀.₅Zr₀.₅O₂, eV": {"over_valence": 4.05, "under_conduction": 1.51}, "from the edges of amorphous Al₂O₃, eV": {"over_valence": 3.58, "under_conduction": 1.85}, "at the fixed atoms of charge +1": {"vertical_level_eV": 5.51, "relaxation_energy_eV": 1.46}, "at the fixed atoms of charge 0": {"vertical_level_eV": 2.29, "relaxation_energy_eV": 1.77}, "eV in a cell of twice the area": 4.06}}, {"charges": "0/−1", "eV": {"HSE06": 5.0, "HISS": 5.67, "TASK": 4.68, "r²SCAN": 4.15}, "against orthorhombic Hf₀.₅Zr₀.₅O₂": {"in the gap": ["HSE06", "HISS", "TASK", "r²SCAN"]}, "in_HSE06": {"both_charges_can_be_the_lowest": true, "mass_weighted_distortion_angstrom_root_u": 7.4, "note": "The two charges differ in their bonds, so the distortion and any relaxation energy include that rebonding, which may have a barrier.", "from the edges of orthorhombic Hf₀.₅Zr₀.₅O₂, eV": {"over_valence": 5.0, "under_conduction": 0.57}, "from the edges of amorphous Al₂O₃, eV": {"over_valence": 4.52, "under_conduction": 0.91}, "at the fixed atoms of charge −1": {"vertical_level_eV": 4.05, "relaxation_energy_eV": 0.94}, "eV in a cell of twice the area": 5.03}}, {"charges": "−1/−2", "eV": {"HSE06": 5.32, "HISS": 6.13, "TASK": 5.01, "r²SCAN": 4.47}, "against orthorhombic Hf₀.₅Zr₀.₅O₂": {"in the gap": ["HSE06", "HISS", "TASK"], "over the conduction edge": ["r²SCAN"]}, "in_HSE06": {"both_charges_can_be_the_lowest": true, "mass_weighted_distortion_angstrom_root_u": 3.6, "from the edges of orthorhombic Hf₀.₅Zr₀.₅O₂, eV": {"over_valence": 5.32, "under_conduction": 0.25}, "from the edges of amorphous Al₂O₃, eV": {"over_valence": 4.85, "under_conduction": 0.59}, "at the fixed atoms of charge −2": {"vertical_level_eV": 4.42, "relaxation_energy_eV": 0.9}, "eV in a cell of twice the area": 5.37}}], "U = E(q+1) + E(q−1) − 2E(q), in eV, by q": {"+1": {"HSE06": -0.35, "HISS": -0.33, "TASK": -0.16, "r²SCAN": -0.2}, "0": {"HSE06": 0.94, "HISS": 0.88, "TASK": 0.79, "r²SCAN": 0.77}, "−1": {"HSE06": 0.32, "HISS": 0.46, "TASK": 0.33, "r²SCAN": 0.32}}, "charge_states": [{"charge": "+2", "formation_energy_eV": {"HSE06": -2.66, "HISS": -3.6, "r²SCAN": -0.91}, "in_HSE06": {"net_spin_moment_mu_B": 0, "atoms": [{"atom": "Al199", "bonds_angstrom": {"O132": 1.749, "O279": 1.756, "O259": 1.765, "O272": 1.802}, "bond_angles_degrees": [93.2, 103.1, 103.2, 103.9, 107.5, 137.3], "iao_charge": 1.3, "iao_charge_in_the_clean_stack": 1.28}, {"atom": "Al203", "bonds_angstrom": {"O210": 1.741, "O221": 1.776, "O134": 1.783, "O272": 1.809}, "bond_angles_degrees": [87.2, 87.4, 111.6, 115.9, 122.1, 129.4], "iao_charge": 1.32, "iao_charge_in_the_clean_stack": 1.31}, {"atom": "Zr3", "bonds_angstrom": {"O111": 2.004, "O144": 2.064, "O127": 2.104, "O240": 2.109, "O134": 2.115, "O103": 2.298}, "iao_charge": 1.67, "iao_charge_in_the_clean_stack": 1.69}, {"atom": "Hf7", "bonds_angstrom": {"O132": 1.995, "O127": 2.019, "O147": 2.052, "O91": 2.084, "O116": 2.097, "O106": 2.141}, "iao_charge": 1.47, "iao_charge_in_the_clean_stack": 1.52}, {"atom": "O132", "bonds_angstrom": {"Al199": 1.749, "Hf7": 1.995, "Zr2": 2.548}, "bond_angles_degrees": [115.3, 119.0, 125.1], "iao_charge": -0.83, "iao_charge_in_the_clean_stack": -0.83}, {"atom": "Al166", "bonds_angstrom": {"O275": 1.84, "O135": 1.883, "O148": 1.885, "O276": 1.924, "O279": 1.952}, "iao_charge": 1.29, "iao_charge_in_the_clean_stack": 1.24}], "distances_across_the_defect_angstrom": {"Al199–Hf7": 3.17, "Al199–Al203": 3.25, "Al203–Zr3": 3.45, "Zr3–Hf7": 3.8, "Al199–Zr3": 3.82, "Al203–Hf7": 4.18}, "new_bonds_angstrom": {"Al177–O267": 2.22}, "broken_bonds_angstrom": {"O132–Al166": 2.96}, "largest_move_of_a_host_atom_angstrom": {"within 5 Å": 0.79, "beyond": 0.21}, "included_correction_for_periodic_images_eV": 0.23, "near_atoms_angstrom": {"Al199": [0.61, 1.19, -1.19], "O272": [0.26, -0.42, -1.91], "O127": [0.07, -0.44, 2.02], "O132": [0.87, 1.86, 0.4], "Al203": [0.07, -2.01, -1.06], "Zr3": [-1.88, -0.36, 1.26], "O134": [-1.16, -2.06, 0.23], "Hf7": [1.76, 0.64, 1.71], "O144": [-2.17, 1.39, 0.19], "O147": [2.58, -0.48, 0.2], "O259": [-0.67, 2.21, -1.85], "O221": [1.17, -2.81, 0.08], "Al173": [-2.36, 1.85, -1.53], "O279": [1.86, 1.95, -2.17], "O240": [-3.56, -0.88, 0.08], "O103": [-2.08, 1.3, 2.84], "O106": [2.45, -1.01, 2.88], "O210": [0.34, -3.35, -2.14], "O91": [1.23, 1.88, 3.3], "O111": [-3.19, -1.03, 2.61], "O148": [1.57, 4.05, -0.92], "Zr2": [0.49, 4.29, 1.05], "Al166": [3.12, 3.01, -1.13], "O276": [4.01, 1.34, -1.48], "O116": [3.57, 1.28, 2.54], "O135": [4.15, 3.36, 0.41], "O275": [4.47, 3.93, -1.97]}}, "change of HSE06's formation energy in a cell of twice the area, eV": 0.06, "higher_forms_without_the_electronic_search": {"HSE06": [{"eV_higher": 0.08, "net_spin_moment_mu_B": 0, "new_bonds_angstrom": {"O147–Al199": 1.96, "Al177–O267": 2.15}, "broken_bonds_angstrom": {"O132–Al166": 3.0, "O147–Al156": 2.32}}], "r²SCAN": [{"eV_higher": 0.07, "net_spin_moment_mu_B": 0, "new_bonds_angstrom": {"O147–Al199": 2.0, "Al177–O267": 2.13}, "broken_bonds_angstrom": {"O132–Al166": 3.01}}, {"eV_higher": 0.14, "net_spin_moment_mu_B": 0, "new_bonds_angstrom": {"O147–Al199": 1.92, "O147–Al203": 2.05}, "broken_bonds_angstrom": {"O132–Al166": 2.91, "O147–Al156": 2.96}}]}}, {"charge": "+1", "formation_energy_eV": {"HSE06": 1.74, "HISS": 1.52, "r²SCAN": 2.67}, "in_HSE06": {"net_spin_moment_mu_B": 1, "atoms": [{"atom": "Al199", "bonds_angstrom": {"O259": 1.793, "O279": 1.841, "O272": 1.849, "O132": 1.85}, "bond_angles_degrees": [87.2, 93.4, 98.9, 100.4, 103.1, 154.0], "iao_charge": 1.05, "iao_charge_in_the_clean_stack": 1.28}, {"atom": "Al203", "bonds_angstrom": {"O210": 1.772, "O221": 1.791, "O272": 1.81, "O134": 1.811}, "bond_angles_degrees": [85.5, 86.3, 105.7, 116.2, 126.5, 130.1], "iao_charge": 1.26, "iao_charge_in_the_clean_stack": 1.31}, {"atom": "Zr3", "bonds_angstrom": {"O144": 2.07, "O111": 2.098, "O127": 2.11, "O240": 2.123, "O134": 2.141, "O103": 2.348}, "iao_charge": 1.6, "iao_charge_in_the_clean_stack": 1.69}, {"atom": "Hf7", "bonds_angstrom": {"O132": 2.015, "O127": 2.019, "O147": 2.045, "O91": 2.093, "O116": 2.113, "O106": 2.163}, "iao_charge": 1.45, "iao_charge_in_the_clean_stack": 1.52}, {"atom": "O132", "bonds_angstrom": {"Al199": 1.85, "Hf7": 2.015, "Zr2": 2.332}, "bond_angles_degrees": [104.0, 124.9, 130.7], "iao_charge": -0.82, "iao_charge_in_the_clean_stack": -0.83}, {"atom": "Al166", "bonds_angstrom": {"O275": 1.859, "O148": 1.865, "O135": 1.888, "O276": 1.917, "O279": 1.975}, "iao_charge": 1.28, "iao_charge_in_the_clean_stack": 1.24}], "distances_across_the_defect_angstrom": {"Al199–Hf7": 3.05, "Al199–Al203": 3.05, "Al203–Zr3": 3.3, "Al199–Zr3": 3.48, "Zr3–Hf7": 3.69, "Al203–Hf7": 4.11}, "broken_bonds_angstrom": {"O132–Al166": 2.82}, "largest_move_of_a_host_atom_angstrom": {"within 5 Å": 0.73, "beyond": 0.16}, "hirshfeld_spins": {"Zr3": 0.24, "Al199": 0.23, "Al203": 0.08, "O272": 0.08}, "hyperfine_couplings_MHz": [{"atom": "Al199", "isotope": "Al-27", "isotropic": 299.5, "principal_values": [280.8, 282.2, 335.4]}, {"atom": "O272", "isotope": "O-17", "isotropic": -119.7, "principal_values": [-139.4, -110.3, -109.4]}, {"atom": "Zr3", "isotope": "Zr-91", "isotropic": -79.6, "principal_values": [-107.1, -68.3, -63.3]}, {"atom": "O132", "isotope": "O-17", "isotropic": -52.3, "principal_values": [-68.4, -44.5, -44.1]}], "localised_orbitals": [{"eV": 3.19, "spin": "up", "filling": 1.0, "share_on_the_near_atoms": 0.9, "largest_shares": {"Al199": 0.25, "Zr3": 0.18, "O272": 0.1, "O132": 0.07}}, {"eV": 5.29, "spin": "down", "filling": 0.0, "share_on_the_near_atoms": 0.77, "largest_shares": {"Al199": 0.18, "Zr3": 0.16, "O272": 0.08, "Al203": 0.06}}], "included_correction_for_periodic_images_eV": 0.06, "near_atoms_angstrom": {"Al199": [0.5, 1.07, -1.07], "O272": [0.31, -0.48, -2.06], "O127": [0.08, -0.43, 2.1], "Zr3": [-1.79, -0.3, 1.14], "Al203": [0.07, -1.95, -1.03], "O132": [0.94, 2.03, 0.45], "O134": [-1.17, -2.16, 0.27], "Hf7": [1.73, 0.65, 1.69], "O147": [2.61, -0.46, 0.21], "O144": [-2.29, 1.47, 0.2], "O259": [-0.69, 2.18, -1.82], "O221": [1.2, -2.79, 0.07], "O279": [1.78, 1.91, -2.1], "Al173": [-2.39, 1.86, -1.53], "O240": [-3.52, -0.87, 0.04], "O103": [-2.05, 1.32, 2.82], "O106": [2.46, -0.99, 2.88], "O210": [0.31, -3.33, -2.11], "O91": [1.24, 1.89, 3.3], "O111": [-3.14, -1.02, 2.58], "Zr2": [0.52, 4.25, 1.02], "Al166": [3.09, 3.0, -1.1], "O276": [3.99, 1.35, -1.49], "O148": [1.59, 4.1, -0.96], "O116": [3.57, 1.29, 2.52], "O135": [4.15, 3.37, 0.42], "O275": [4.45, 3.93, -1.96]}}, "change of HSE06's formation energy in a cell of twice the area, eV": 0.06, "higher_forms_without_the_electronic_search": {"HSE06": [{"eV_higher": 0.09, "net_spin_moment_mu_B": 1, "new_bonds_angstrom": {"Al174–O279": 1.87, "Al177–O267": 2.25}, "broken_bonds_angstrom": {"Al166–O279": 3.05, "Al176–O279": 2.82}}], "r²SCAN": [{"eV_higher": 0.1, "net_spin_moment_mu_B": 1, "new_bonds_angstrom": {"Al174–O279": 1.87, "Al177–O267": 2.21}, "broken_bonds_angstrom": {"Al166–O279": 3.05, "Al176–O279": 2.82}}, {"eV_higher": 0.61, "net_spin_moment_mu_B": 1, "broken_bonds_angstrom": {"O132–Al166": 3.11}}]}}, {"charge": "0", "formation_energy_eV": {"HSE06": 5.8, "HISS": 6.3, "r²SCAN": 6.05}, "in_HSE06": {"net_spin_moment_mu_B": 0, "atoms": [{"atom": "Al199", "bonds_angstrom": {"O259": 1.821, "O272": 1.846, "O279": 1.863, "Zr3": 3.293}, "bond_angles_degrees": [83.0, 90.8, 95.8, 99.5, 105.1, 169.5], "iao_charge": 0.72, "iao_charge_in_the_clean_stack": 1.28}, {"atom": "Al203", "bonds_angstrom": {"O210": 1.768, "O221": 1.784, "O272": 1.799, "O134": 1.804}, "bond_angles_degrees": [85.8, 87.1, 105.4, 117.1, 123.4, 133.4], "iao_charge": 1.28, "iao_charge_in_the_clean_stack": 1.31}, {"atom": "Zr3", "bonds_angstrom": {"O144": 2.077, "O127": 2.091, "O134": 2.124, "O111": 2.127, "O240": 2.142, "O103": 2.382, "Al199": 3.293}, "iao_charge": 1.59, "iao_charge_in_the_clean_stack": 1.69}, {"atom": "Hf7", "bonds_angstrom": {"O147": 2.028, "O127": 2.033, "O132": 2.042, "O91": 2.143, "O106": 2.215, "O116": 2.244}, "iao_charge": 1.38, "iao_charge_in_the_clean_stack": 1.52}, {"atom": "O132", "bonds_angstrom": {"Al166": 1.937, "Hf7": 2.042, "Zr2": 2.218}, "bond_angles_degrees": [103.3, 127.0, 127.4], "iao_charge": -0.8, "iao_charge_in_the_clean_stack": -0.83}], "distances_across_the_defect_angstrom": {"Al199–Hf7": 2.94, "Al199–Al203": 2.95, "Al199–Zr3": 3.29, "Al203–Zr3": 3.31, "Zr3–Hf7": 3.55, "Al203–Hf7": 4.02}, "new_bonds_angstrom": {"Zr3–Al199": 3.29, "Al153–O255": 2.22}, "broken_bonds_angstrom": {"O132–Al199": 2.46}, "largest_move_of_a_host_atom_angstrom": {"within 5 Å": 0.49, "beyond": 0.18}, "localised_orbitals": [{"eV": 2.76, "spin": "both", "filling": 1.0, "share_on_the_near_atoms": 0.91, "largest_shares": {"Al199": 0.34, "Zr3": 0.11, "Hf7": 0.09, "O132": 0.08}}, {"eV": 5.64, "spin": "both", "filling": 0.0, "share_on_the_near_atoms": 0.6, "largest_shares": {"Zr3": 0.31, "Zr12": 0.05, "Hf7": 0.05}}], "included_correction_for_periodic_images_eV": 0.0, "near_atoms_angstrom": {"Al199": [0.42, 0.94, -1.09], "Zr3": [-1.74, -0.27, 1.1], "O127": [0.06, -0.45, 2.16], "O272": [0.23, -0.57, -2.14], "Al203": [0.1, -1.99, -1.05], "Hf7": [1.67, 0.64, 1.56], "O134": [-1.14, -2.13, 0.26], "O147": [2.69, -0.53, 0.25], "O144": [-2.35, 1.49, 0.19], "O259": [-0.72, 2.16, -1.8], "O132": [1.64, 2.38, 0.49], "O221": [1.23, -2.8, 0.06], "O279": [1.69, 1.86, -2.09], "Al173": [-2.43, 1.88, -1.54], "O240": [-3.48, -0.86, 0.01], "O103": [-2.03, 1.35, 2.81], "O106": [2.46, -0.97, 2.86], "O91": [1.23, 1.88, 3.24], "O210": [0.32, -3.4, -2.09], "O111": [-3.1, -0.99, 2.57], "Al166": [2.91, 2.93, -0.87], "Zr2": [0.6, 4.26, 1.01], "O116": [3.58, 1.29, 2.52]}}, "change of HSE06's formation energy in a cell of twice the area, eV": 0.06}, {"charge": "−1", "formation_energy_eV": {"HSE06": 10.79, "HISS": 11.97, "r²SCAN": 10.2}, "in_HSE06": {"net_spin_moment_mu_B": 1, "atoms": [{"atom": "Al199", "bonds_angstrom": {"O279": 1.804, "O272": 1.837, "O259": 1.858, "Hf7": 3.059, "Zr3": 3.073}, "iao_charge": 0.69, "iao_charge_in_the_clean_stack": 1.28}, {"atom": "Al203", "bonds_angstrom": {"O272": 1.744, "O210": 1.767, "O134": 1.776, "O221": 1.816}, "bond_angles_degrees": [84.9, 87.9, 103.7, 120.1, 123.0, 135.0], "iao_charge": 1.26, "iao_charge_in_the_clean_stack": 1.31}, {"atom": "Zr3", "bonds_angstrom": {"O127": 2.086, "O144": 2.15, "O111": 2.229, "O240": 2.252, "O134": 2.279, "O103": 2.382, "Al199": 3.073}, "iao_charge": 1.31, "iao_charge_in_the_clean_stack": 1.69}, {"atom": "Hf7", "bonds_angstrom": {"O147": 2.027, "O132": 2.044, "O127": 2.046, "O91": 2.163, "O106": 2.265, "O116": 2.31, "Al199": 3.059}, "iao_charge": 1.36, "iao_charge_in_the_clean_stack": 1.52}, {"atom": "O132", "bonds_angstrom": {"Al166": 1.901, "Hf7": 2.044, "Zr2": 2.167}, "bond_angles_degrees": [105.1, 121.2, 133.1], "iao_charge": -0.8, "iao_charge_in_the_clean_stack": -0.83}, {"atom": "Al156", "bonds_angstrom": {"O249": 1.8, "O208": 1.834, "O147": 1.905, "O252": 1.907, "O136": 2.034}, "iao_charge": 1.24, "iao_charge_in_the_clean_stack": 1.23}, {"atom": "O276", "bonds_angstrom": {"Al164": 1.821, "Al166": 1.858, "Al168": 1.927}, "bond_angles_degrees": [104.2, 114.9, 117.3], "iao_charge": -0.87, "iao_charge_in_the_clean_stack": -0.88}, {"atom": "Al166", "bonds_angstrom": {"O148": 1.815, "O135": 1.855, "O276": 1.858, "O132": 1.901, "O275": 2.003}, "iao_charge": 1.24, "iao_charge_in_the_clean_stack": 1.24}], "distances_across_the_defect_angstrom": {"Al199–Al203": 2.92, "Al199–Hf7": 3.06, "Al199–Zr3": 3.07, "Al203–Zr3": 3.27, "Zr3–Hf7": 3.44, "Al203–Hf7": 4.15}, "new_bonds_angstrom": {"Zr3–Al199": 3.07, "Al153–O255": 2.24, "Al174–O279": 1.9}, "broken_bonds_angstrom": {"O132–Al199": 2.91, "Al156–O276": 2.34, "Al166–O279": 3.24, "Al176–O279": 2.79}, "largest_move_of_a_host_atom_angstrom": {"within 5 Å": 1.2, "beyond": 0.28}, "hirshfeld_spins": {"Zr3": 0.56}, "hyperfine_couplings_MHz": [{"atom": "Al199", "isotope": "Al-27", "isotropic": -91.0, "principal_values": [-102.5, -90.2, -80.3]}, {"atom": "Zr3", "isotope": "Zr-91", "isotropic": 34.3, "principal_values": [13.8, 18.3, 70.8]}, {"atom": "Hf7", "isotope": "Hf-177", "isotropic": 2.3, "principal_values": [-2.5, 1.5, 8.1]}, {"atom": "O144", "isotope": "O-17", "isotropic": -0.7, "principal_values": [-8.0, 2.2, 3.6]}], "localised_orbitals": [{"eV": 2.61, "spin": "up", "filling": 1.0, "share_on_the_near_atoms": 0.91, "largest_shares": {"Al199": 0.35, "Zr3": 0.13, "Hf7": 0.1, "O132": 0.07}}, {"eV": 2.78, "spin": "down", "filling": 1.0, "share_on_the_near_atoms": 0.92, "largest_shares": {"Al199": 0.38, "Hf7": 0.11, "Zr3": 0.1, "O132": 0.07}}, {"eV": 4.43, "spin": "up", "filling": 1.0, "share_on_the_near_atoms": 0.85, "largest_shares": {"Zr3": 0.47}}], "included_correction_for_periodic_images_eV": 0.05, "near_atoms_angstrom": {"Al199": [0.14, 0.72, -1.2], "Zr3": [-1.69, -0.22, 1.09], "O127": [0.09, -0.55, 2.12], "O272": [-0.24, -0.84, -2.1], "Hf7": [1.62, 0.65, 1.48], "Al203": [-0.12, -2.18, -1.0], "O134": [-1.26, -2.34, 0.35], "O147": [2.65, -0.54, 0.2], "O144": [-2.5, 1.55, 0.17], "O259": [-0.83, 2.18, -1.81], "O132": [1.79, 2.42, 0.48], "O279": [1.23, 1.04, -2.6], "O221": [1.17, -2.83, 0.1], "Al173": [-2.54, 1.91, -1.54], "O240": [-3.56, -0.83, 0.0], "O103": [-2.04, 1.36, 2.83], "O106": [2.47, -0.95, 2.83], "O91": [1.21, 1.88, 3.2], "O210": [0.32, -3.54, -2.05], "O111": [-3.14, -0.99, 2.6], "Al156": [4.08, -0.74, -1.05], "O276": [3.68, 1.51, -1.57], "Zr2": [0.6, 4.15, 1.03], "Al168": [2.85, 0.91, -3.21], "O208": [3.35, -0.76, -2.73], "Al166": [3.03, 3.07, -0.82], "O148": [1.56, 4.04, -1.27], "O116": [3.57, 1.3, 2.53], "O249": [4.1, -2.47, -0.55], "O136": [5.15, -0.2, 0.59], "O135": [4.24, 3.51, 0.52], "O252": [-5.59, -0.23, -1.88], "Al164": [5.46, 1.52, -1.96], "O275": [4.45, 3.96, -1.9]}}, "change of HSE06's formation energy in a cell of twice the area, eV": 0.1, "higher_forms_without_the_electronic_search": {"HSE06": [{"eV_higher": 0.06, "net_spin_moment_mu_B": 1, "new_bonds_angstrom": {"Zr3–Al199": 3.13, "Al153–O255": 2.17}, "broken_bonds_angstrom": {"O132–Al199": 2.65}}], "r²SCAN": [{"eV_higher": 0.07, "net_spin_moment_mu_B": 1, "new_bonds_angstrom": {"Zr3–Al199": 3.13, "Al153–O255": 2.19}, "broken_bonds_angstrom": {"O132–Al199": 2.64}}]}}, {"charge": "−2", "formation_energy_eV": {"HSE06": 16.11, "HISS": 18.1, "r²SCAN": 14.67}, "in_HSE06": {"net_spin_moment_mu_B": 0, "atoms": [{"atom": "Al199", "bonds_angstrom": {"O279": 1.809, "O272": 1.847, "O259": 1.866, "Zr3": 3.033, "Hf7": 3.059}, "iao_charge": 0.68, "iao_charge_in_the_clean_stack": 1.28}, {"atom": "Al203", "bonds_angstrom": {"O272": 1.755, "O134": 1.771, "O210": 1.777, "O221": 1.819}, "bond_angles_degrees": [83.9, 88.1, 102.2, 120.8, 122.3, 137.0], "iao_charge": 1.25, "iao_charge_in_the_clean_stack": 1.31}, {"atom": "Zr3", "bonds_angstrom": {"O127": 2.052, "O144": 2.136, "O111": 2.245, "O240": 2.288, "O103": 2.322, "O134": 2.333, "Al199": 3.033}, "iao_charge": 1.29, "iao_charge_in_the_clean_stack": 1.69}, {"atom": "Hf7", "bonds_angstrom": {"O132": 2.012, "O127": 2.052, "O147": 2.061, "O91": 2.174, "O106": 2.285, "O116": 2.393, "Al199": 3.059}, "iao_charge": 1.26, "iao_charge_in_the_clean_stack": 1.52}, {"atom": "Zr2", "bonds_angstrom": {"O124": 2.091, "O132": 2.132, "O142": 2.162, "O117": 2.181, "O280": 2.207, "O148": 2.464}, "iao_charge": 1.53, "iao_charge_in_the_clean_stack": 1.73}, {"atom": "O109", "bonds_angstrom": {"Zr13": 1.996, "Hf17": 2.033, "Hf8": 2.142}, "bond_angles_degrees": [111.2, 112.1, 119.5], "iao_charge": -0.73, "iao_charge_in_the_clean_stack": -0.77}, {"atom": "O132", "bonds_angstrom": {"Al166": 1.846, "Hf7": 2.012, "Zr2": 2.132}, "bond_angles_degrees": [106.8, 110.4, 142.7], "iao_charge": -0.77, "iao_charge_in_the_clean_stack": -0.83}, {"atom": "Al156", "bonds_angstrom": {"O249": 1.797, "O208": 1.841, "O147": 1.892, "O252": 1.912, "O136": 2.05}, "iao_charge": 1.24, "iao_charge_in_the_clean_stack": 1.23}], "distances_across_the_defect_angstrom": {"Al199–Al203": 2.9, "Al199–Zr3": 3.03, "Al199–Hf7": 3.06, "Al203–Zr3": 3.28, "Zr3–Hf7": 3.36, "Al203–Hf7": 4.11}, "new_bonds_angstrom": {"Zr3–Al199": 3.03, "Al153–O255": 2.21, "Al174–O279": 1.89}, "broken_bonds_angstrom": {"Zr2–O109": 2.94, "O132–Al199": 3.02, "Al156–O276": 2.35, "Al166–O279": 3.29, "Al176–O279": 2.82}, "largest_move_of_a_host_atom_angstrom": {"within 5 Å": 1.23, "beyond": 0.33}, "hirshfeld_spins": {"Zr3": -0.3, "Zr2": 0.22}, "localised_orbitals": [{"eV": 2.65, "spin": "down", "filling": 1.0, "share_on_the_near_atoms": 0.91, "largest_shares": {"Al199": 0.35, "Zr3": 0.13, "Hf7": 0.11, "O272": 0.06}}, {"eV": 2.69, "spin": "up", "filling": 1.0, "share_on_the_near_atoms": 0.9, "largest_shares": {"Al199": 0.36, "Hf7": 0.12, "Zr3": 0.11, "O132": 0.07}}, {"eV": 4.63, "spin": "down", "filling": 1.0, "share_on_the_near_atoms": 0.75, "largest_shares": {"Zr3": 0.36, "Hf7": 0.09, "Zr2": 0.06}}, {"eV": 4.71, "spin": "up", "filling": 1.0, "share_on_the_near_atoms": 0.46, "largest_shares": {"Zr2": 0.25, "Hf7": 0.11, "Zr3": 0.1, "Hf9": 0.06}}], "included_correction_for_periodic_images_eV": 0.21, "near_atoms_angstrom": {"Al199": [0.11, 0.7, -1.21], "Zr3": [-1.66, -0.15, 1.1], "O127": [0.08, -0.55, 2.13], "Hf7": [1.59, 0.67, 1.46], "O272": [-0.27, -0.86, -2.13], "Al203": [-0.12, -2.17, -0.97], "O134": [-1.25, -2.33, 0.38], "O147": [2.66, -0.55, 0.2], "O144": [-2.56, 1.52, 0.12], "O259": [-0.86, 2.16, -1.86], "O279": [1.21, 1.02, -2.61], "O221": [1.18, -2.85, 0.11], "O132": [1.99, 2.37, 0.46], "Al173": [-2.57, 1.91, -1.56], "O240": [-3.54, -0.84, 0.0], "O103": [-2.04, 1.34, 2.84], "O106": [2.46, -0.93, 2.83], "O91": [1.24, 1.93, 3.2], "Zr2": [0.62, 3.91, 1.01], "O210": [0.31, -3.55, -2.02], "Hf8": [-0.31, -3.8, 1.57], "O111": [-3.11, -0.98, 2.6], "O142": [-1.35, 4.04, 0.14], "Al156": [4.07, -0.75, -1.04], "O208": [3.35, -0.77, -2.74], "Al166": [3.08, 3.07, -0.85], "O148": [1.55, 3.96, -1.27], "O117": [-0.78, 3.62, 2.66], "O116": [3.61, 1.3, 2.58], "O249": [4.11, -2.47, -0.55], "O136": [5.16, -0.18, 0.6], "O280": [0.45, -5.34, 0.32], "O124": [2.29, 4.4, 2.18], "O252": [-5.59, -0.25, -1.88], "O109": [0.1, -5.33, 3.01], "Hf17": [1.68, -4.83, 4.19], "Zr13": [-1.52, 5.31, 3.86]}}, "change of HSE06's formation energy in a cell of twice the area, eV": 0.15, "higher_forms_without_the_electronic_search": {"r²SCAN": [{"eV_higher": 0.22, "net_spin_moment_mu_B": 0, "new_bonds_angstrom": {"Zr3–Al199": 3.0, "Al153–O255": 2.16}, "broken_bonds_angstrom": {"Zr2–O109": 2.83, "O132–Al199": 3.02, "Al166–O279": 2.63}}]}}], "to_add_to_HSE06's_formation_energies_eV": {"with O from amorphous Al₂O₃ that is in equilibrium with the element Al": -5.0}, "agreement_of_the_functionals": {"formation_energies_of_one_sign": "5 of 5"}, "run_times": ["r²SCAN relaxation in our DFT code, 22 runs (284 to 285 atoms): 141 to 892 s each on 16 vCPUs (AMD EPYC, AMD EPYC 9755, Intel Xeon).", "search of the defect's forms with the learned potential PET-MAD, 2 runs (284 atoms): 428 to 485 s each on 16 vCPUs (AMD EPYC).", "r²SCAN single point with a search for lower states in our DFT code, 6 runs (284 to 285 atoms): 318 to 1,478 s each on 16 vCPUs (AMD EPYC, Intel Xeon, Intel Xeon 6975P-C).", "r²SCAN rough single points on the proposed forms in our DFT code, 2 runs (284 atoms): 145 to 292 s each on 16 vCPUs (AMD EPYC 9755, Intel Xeon).", "relaxations with a learned potential, and not DFT, 10 runs (284 atoms): 10 to 18 s each on one shared H100.", "HSE06 relaxation in our DFT code, 6 runs (284 to 285 atoms): 685 to 1,412 s each on 16 vCPUs (AMD EPYC, AMD EPYC 9755, Intel Xeon 6975P-C).", "HSE06 single point with a search for lower states in our DFT code (285 atoms): 51 s on one H200.", "HSE06 relaxation in our DFT code, 4 runs (284 atoms): 625 to 957 s each on 32 vCPUs (AMD EPYC).", "HSE06 single point with a search for lower states in our DFT code, 10 runs (284 atoms): 1,118 to 8,416 s each on 32 vCPUs (AMD EPYC, Intel Xeon).", "HISS single point with a search for lower states in our DFT code, 5 runs (284 atoms): 1,108 to 2,943 s each on 32 vCPUs (AMD EPYC, Intel Xeon).", "HISS single point with a search for lower states in our DFT code (285 atoms): 72 s on one H200.", "TASK single point with a search for lower states in our DFT code, 6 runs (284 to 285 atoms): 287 to 1,304 s each on 16 vCPUs (AMD EPYC, Intel Xeon).", "HSE06 relaxation in our DFT code, 6 runs (569 to 570 atoms): 32 to 141 s each on one H100."]}